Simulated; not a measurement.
{"formula": "ScPd2Ga", "space_group": "Fm-3m", "property": "Raman spectrum", "method": {"name": "harmonic modes at Γ, from force constants by perturbation theory in r²SCAN", "program": "The DFT code, with our own scripts for the modes and their symmetries", "known_error": "In our tests on 8 metals, half of 23 measured Raman lines were met within 2.1%, but three were 13 to 15% off."}, "notes": ["The lines' areas aren't calculated.", "The k-points can move a metal's low modes far: in our tests a denser mesh raised one by half in one metal, and made a large imaginary one real in another.", "Wavevectors q are in the reciprocal axes of the conventional cell."], "caution": "Some of these results are doubtful; see the notes after them.", "structure": {"cell": {"a": 6.336}, "sites": [["Sc", "4a", 0, 0, 0], ["Pd", "8c", 0.25, 0.25, 0.25], ["Ga", "4b", 0.5, 0.5, 0.5]], "relaxed_in": "r²SCAN", "starting_structure": "a measured one from the Crystallography Open Database"}, "values": {"lines_allowed_by_symmetry": 1, "strongest_line_cm-1": 95, "strongest_line_percent_of_area": null, "strongest_line_efficiency_1e-9_per_cm_per_sr": null, "total_efficiency_1e-9_per_cm_per_sr": null, "lines": [{"frequency_cm-1": 95, "symmetry": "T2g", "kinetic_energy_and_motion": "Pd 100%"}], "optical_modes_by_where_symmetry_allows_them": {"Raman": "T2g", "infrared": "2T1u"}}, "ground_state": {"method": "r²SCAN", "program": "dft", "energy_above_hull_meV_per_atom": 0, "magnetic_order": "none"}, "notes_on_the_results": {"notes": ["In r²SCAN the crystal has no gap, so any laser would be in resonance.", "Its harmonic spectrum, by frozen waves, has a mode of 27i cm⁻¹ at q = (1/2, 1/2, 0), so the crystal may distort at 0 K, and all of this is for the undistorted structure.", "The remaining notes are on the crystal's structure and ground state.", "Learned potentials relaxed some other structures of this formula and put them higher, and DFT didn't calculate them, so one may still be lower."]}, "run_times": {"this_property": ["r²SCAN DFPT Γ-point phonons with their ground state (4 atoms, 15×15×15 k-mesh): 2.5 min on 16 vCPUs (AMD EPYC)."]}}